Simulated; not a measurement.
{"formula": "In7AlP8", "space_group": "F-43m", "property": "point defect", "of": {"defect": "Mg on In's site", "site": ["In", "24g", 0.0006, 0.25, 0.25]}, "method": {"name": "HSE06 supercell at one k-point, with the atoms held where r²SCAN+rVV10 left them after a search in PBEsol, and corrected for its size", "program": "VASP 6.6.1, with our DFT code for the band gap and the permittivities, and pydefect 0.10.1 for the correction", "known_error": "Only two deep acceptors' levels were checked, which were 0.06 and 0.13 eV deeper than measured."}, "notes": ["Only the nearest neighbours are listed, so longer bonds may be left out.", "A shallow level's depth isn't the hybrid's own, since the model takes its mass and permittivity from the study in r²SCAN.", "The remaining notes are on the crystal's structure and ground state.", "The gap in r²SCAN+rVV10 is typically 20 to 30% too narrow, by our tests."], "caution": "Some of these results are doubtful; see the notes after them.", "values": {"host_band_gap_eV": 1.7, "stable_charges": [0, -1], "transition_levels": [{"charges": "0/-1", "above_valence_band_eV": 0.06, "below_conduction_band_eV": 1.64, "kind": "shallow acceptor"}]}, "structure": {"cell": {"a": 11.663}, "sites": [["In", "4a", 0, 0, 0], ["In", "24g", 0.0006, 0.25, 0.25], ["Al", "4b", 0.5, 0.5, 0.5], ["P", "16e", 0.3806, 0.3806, 0.3806], ["P", "16e", 0.875, 0.875, 0.875]], "relaxed_in": "r²SCAN+rVV10", "starting_structure": "an ordered model of a disordered alloy, made by putting other elements into a structure from the Materials Project or the Crystallography Open Database and relaxing it with the learned potential PET-OMat"}, "ground_state": {"method": "r²SCAN+rVV10", "program": "our DFT code", "energy_above_hull_meV_per_atom": 9, "magnetic_order": "none"}, "notes_on_the_results": {"notes": ["Charges from +1 to −1 were calculated, in a supercell of 64 atoms whose images lie 11.7 Å apart. There, at one mean-value k-point, away from Γ, VASP relaxed eight defect structures with PBEsol, and then, with r²SCAN+rVV10, the best at each charge that the defect held. A relaxation stops, often at its first step in the second functional, once it is predicted to gain under 4 meV more in the first or 8 meV in the second, and that gain is counted. One that runs out of steps may have up to 50 meV left. The size correction (after Kumagai and Oba) uses a static permittivity of 12.0. Of two sites it is on the one that is lowest at a charge of −1, by 0.04 eV in PBEsol. Its other charges were started only there, and on another site its levels may differ.", "VASP then ran HSE06 on two of the defect's structures and on the perfect cell, with the atoms held. Those are the states that were stable in r²SCAN or might become so, and the hybrid hasn't tested any other charge. The valence-band top is the perfect cell's highest level, moved by r²SCAN's step from its k-point to the true top, and the gap of 1.7 eV is HSE06's by our DFT code.", "As the Fermi level rises through the gap, the defect's charge goes from 0 to −1. (0/−1) is shallow: no deeper state of its hole was found, and a hydrogen-like model with a calculated band mass of 0.64 free-electron masses binds it by roughly 0.061 eV. No positive state was found to be stable in the gap.", "Counting from the valence-band top, the study from r²SCAN+rVV10's energies, in the same gap, has (0/−1) shallow, about 0.061 eV from the valence-band top by a hydrogen-like model.", "At a charge of −1, it has 4 P at 2.49 to 2.53 Å, where In had 4 P at 2.53 to 2.56 Å.", "In HSE06 some of the charge is in a band at a charge of 0, so that state is left out.", "These further numbers aren't settled. A state at a charge of 0 isn't counted, since some of the charge is in a band. If it is counted, then by HSE06's own states, at 0 and −1, (0/−1) lies 0.07 eV above the valence-band top. The energy of so spread a hole depends on the cell. At its one k-point, the perfect crystal's highest filled level lies 0.14 eV below the valence-band top, and the hole gains up to 0.08 eV by exchange with itself."]}, "run_times": {"this_property": ["Our DFT code, r²SCAN single point, 2 runs (16 atoms): 6 s (3×3×3 k-mesh) and 10 s (5×5×5 k-mesh) on 4 vCPUs (AMD EPYC).", "Our DFT code, r²SCAN single point with band energies, 3 runs (16 atoms): from 11 s (3×3×3 k-mesh, bands at 2 k-points) to 17 s (4×4×4 k-mesh, bands at 4 k-points) on 4 vCPUs (AMD EPYC), summing to 42 s.", "Our DFT code, HSE06 single point (16 atoms, 4×4×4 k-mesh): 47 s on 16 vCPUs (AMD EPYC).", "Our DFT code, r²SCAN DFPT Γ-point phonons, permittivity and Born charges with their ground state (16 atoms, 4×4×4 k-mesh, 4×4×4 k-mesh for the density and further k-points of its own for the field's response): 74 s on 16 vCPUs (AMD EPYC).", "pydefect, finite-size charge corrections, 8 runs: 2 to 3 s each on 4 vCPUs, summing to 17 s.", "Its runs, timed or not, include those on the perfect crystal, and the semilocal search for the defect's structures."]}}